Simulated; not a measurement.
{"formula": "KNa2CuF8", "space_group": "P-1", "property": "orbital make-up of the electronic states", "method": {"name": "r²SCAN, with Löwdin's projections of the states", "program": "our DFT code", "known_error": "In our tests on 61 crystals, our DFT code and VASP agreed within 0.05 eV on a centre and 1 point on a share nine times in ten, but another choice of orbitals often changes a share by 10 to 60% of itself, and typically moves a centre by 0.1 eV, or by 0.3 for an early metal's d and 0.7 for a metal's p."}, "notes": ["Our DFT code projects the states on free atoms' orbitals, made orthogonal by Löwdin's method, and our own script averages over energy, so counts and shares are approximate.", "A shell's centre is the mean energy of the middle 80% of its filled states, over all its element's atoms, and its marks are the means around their 10% and 90% points. Its count includes its share of the bonds, so a formally empty shell has one too.", "What a shell has below the lowest energy that is counted, as in the 2s bands of N, O and F, is left out, so its count can be short.", "Energies are from the valence-band top, and states are counted down to −12 eV, or −17 for K 3p. A shell may have gaps between its marks, so its centre is a mean and needn't be a level. Weight in a distant band can pull a mark far out, and the centre too.", "The shares of the highest filled and the lowest empty state are means over any states that are degenerate with them. Those within 0.3 eV can differ, since a flatter band nearby can outweigh that state.", "The rest of the states lies in shells that aren't named, such as most elements' outer s, or in no orbital, as between the atoms. Most metals' empty p shells aren't projected on, so their neighbours' counts and shares take in part of that weight.", "The remaining notes are on the crystal's structure and ground state.", "r²SCAN can choose the wrong magnetic order, or give one to a crystal that really has none."], "caution": "The crystal's structure or ground state is in some doubt; see the notes after the results.", "values": {"filled_shells": {"K 3p": {"electrons_per_atom": 6.0, "centre_eV": -9.58, "lower_mark_eV": -9.6, "upper_mark_eV": -9.5}, "Cu 3d": {"electrons_per_atom": 8.6, "centre_eV": -4.28, "lower_mark_eV": -5.7, "upper_mark_eV": -1.3}, "F 2p": {"electrons_per_atom": 5.5, "centre_eV": -1.87, "lower_mark_eV": -4.3, "upper_mark_eV": -0.7}}, "shares_within_0.3_eV_of_the_valence_band_top_percent": {"F 2p": 70, "Cu 3d": 28, "the rest": 2}, "shares_within_0.3_eV_of_the_conduction_band_bottom_percent": {"F 2p": 65, "Cu 3d": 33, "the rest": 2}, "shares_of_the_highest_filled_state_percent": {"F 2p": 70, "Cu 3d": 28, "the rest": 2}, "shares_of_the_lowest_empty_state_percent": {"F 2p": 64, "Cu 3d": 34, "the rest": 2}}, "structure": {"cell": {"a": 4.602, "b": 5.182, "c": 7.021, "alpha": 87.85, "beta": 70.61, "gamma": 82.38}, "sites": [["K", "1a", 0, 0, 0], ["Na", "2i", 0.3625, 0.4687, 0.3079], ["Cu", "1b", 0, 0, 0.5], ["F", "2i", 0.124, 0.2424, 0.613], ["F", "2i", 0.2132, 0.7284, 0.6087], ["F", "2i", 0.2866, 0.4923, 1.0006], ["F", "2i", 0.3322, 0.0053, 0.2721]], "relaxed_in": "r²SCAN", "starting_structure": "a calculated one from the Alexandria database"}, "ground_state": {"method": "r²SCAN", "program": "our DFT code", "energy_above_hull_meV_per_atom": 46, "magnetic_order": "antiferromagnetic"}, "notes_on_the_results": {"notes": ["The highest energy at which K 3p holds most of the states is −9.49 eV, and the next band begins 3.45 eV above that.", "The remaining notes are on the crystal's structure and ground state.", "Without a U, the gap in r²SCAN of a compound with moments on an open d shell can be several times too narrow."]}, "run_times": {"this_property": ["Our DFT code, r²SCAN single point with density of states (24 atoms, 120 k-points, 693-point k-mesh for the density of states, spin-polarised): 60 s on 16 vCPUs (AMD EPYC)."]}}